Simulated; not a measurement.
{"formula": "Ni5SnO4(BO3)2", "space_group": "Pnma", "property": "refractive index and optical absorption", "method": {"name": "r²SCAN+U by independent particles, moved to HSE06's gap, without excitons, local fields, phonons or spin–orbit coupling", "program": "dft", "known_error": "We have no test on magnets, and in our tests on 54 other crystals with direct gaps over 1.2 eV, it missed the refractive index measured below the gap by 3% on average."}, "notes": ["In a magnet one shift for all transitions is crude, and those within an ion's own shell, which colour many such crystals, are missing.", "The onsets share the error of HSE06's gap. In our tests on 44 magnetic insulators of 3d metals, HSE06 missed the measured gap, mostly an edge of absorption, by 0.7 eV on average, and was usually too wide.", "The remaining notes are on the crystal's structure and ground state.", "In our tests on oxides of divalent Mn or Ni, the gap in r²SCAN with a U was mostly too narrow, by up to 1.8 eV.", "r²SCAN+U can choose the wrong magnetic order, or give one to a crystal that really has none."], "values": {"refractive_index_at_long_wavelengths": 1.93, "electronic_permittivity": 3.74, "refractive_index_at_589_nm": 1.97, "refractive_index_at_589_nm_by_polarisation": {"along a": 2.0, "along b": 1.95, "along c": 1.96}, "birefringence_at_long_wavelengths": 0.043, "birefringence_at_589_nm": 0.047, "abbe_number": 37, "onset_of_direct_absorption_at_1_per_μm_eV": 4.76, "onset_above_band_gap_eV": 0.43, "onset_of_direct_absorption_at_10_per_μm_eV": 5.17, "direct_absorption_at_589_nm_per_μm": 0, "efficiency_of_an_ideal_solar_cell_0.5_μm_thick_by_direct_absorption_percent": 0.0}, "structure": {"cell": {"a": 9.315, "b": 6.114, "c": 12.294}, "sites": [["Ni", "4a", 0, 0, 0], ["Ni", "4c", 0.0091, 0.25, 0.499], ["Ni", "4c", 0.2601, 0.25, 0.386], ["Ni", "8d", 0.0024, 0.5046, 0.7176], ["Sn", "4c", 0.2404, 0.25, 0.8838], ["B", "4c", 0.2272, 0.25, 0.1423], ["B", "4c", 0.2773, 0.25, 0.6365], ["O", "4c", 0.1301, 0.25, 0.6411], ["O", "4c", 0.1505, 0.25, 0.0439], ["O", "4c", 0.151, 0.25, 0.2377], ["O", "4c", 0.3531, 0.25, 0.5409], ["O", "4c", 0.3535, 0.25, 0.7347], ["O", "4c", 0.3752, 0.25, 0.1409], ["O", "8d", 0.1045, 0.0006, 0.8568], ["O", "8d", 0.1114, 0.5101, 0.4221]], "relaxed_in": "r²SCAN+U (U = 2.4 eV on Ni)", "starting_structure": "a measured one from the Crystallography Open Database"}, "ground_state": {"method": "r²SCAN+U", "program": "dft", "energy_above_hull_meV_per_atom": 0, "magnetic_order": "antiferromagnetic"}, "notes_on_the_results": {"notes": ["Every transition is moved up by 1.03 eV, which makes the least direct gap 4.41 eV, as in HSE06. The band gap in HSE06 is 4.33 eV, and without phonons nothing is absorbed between the two.", "The transition across r²SCAN+U's least direct gap, at Γ, is forbidden or nearly so: its Kane energy 2|p|²/m is under 0.01 eV. The first transition at that point whose mean Kane energy is 1 eV or more lies 1.46 eV higher.", "Direct absorption that is under 1 per μm, but can still matter in a thick piece, begins at the least direct gap of 4.41 eV.", "The polarisations' onsets lie close together: their spread, from where one reaches 1 per μm to where all do, is 0.04 eV.", "Up to 11 eV, the mean ε₂, smoothed, has peaks of 3.0 at 6.1 eV and 2.9 at 7.2 eV."]}, "run_times": {"this_property": ["HSE06 single point with band energies (72 atoms, 8 k-points, bands at 3 k-points, spin-polarised): 24 min on 32 vCPUs (AMD EPYC).", "r²SCAN+U single point with independent-particle optics (72 atoms, 60 k-points, 271 empty bands, spin-polarised): 24 min on 32 vCPUs (AMD EPYC).", "r²SCAN+U single point with independent-particle optics (72 atoms, 60 k-points, 1 k-point for the optics, 200 empty bands, spin-polarised): 13 min on 16 vCPUs (AMD EPYC).", "Together these used 29 vCPU-hours."]}}